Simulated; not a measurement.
{"formula": "Sr2AgRuO6", "space_group": "R3", "property": "band gap", "method": {"name": "HSE06, without phonons or spin–orbit coupling", "program": "dft", "known_error": "In our one test on a magnet of a 4d or 5d metal HSE06's gap was about 2 eV wider than the measured one, and in 44 magnetic insulators of 3d metals it missed by 0.7 eV on average."}, "notes": ["The least direct gap is taken within one spin.", "HSE06's band edges were sought on its k-mesh, at points where the ground state's bands lie at or near their edges, and where its own levels pointed to a narrower gap. So a place that symmetry doesn't fix is usually taken from those bands, and is only rough.", "Coordinates of k are in the reciprocal axes of the conventional cell.", "The remaining notes are on the crystal's structure and ground state.", "r²SCAN can choose the wrong magnetic order, or give one to a crystal that really has none."], "caution": "Some of these results are doubtful; see the notes after them.", "values": {"band_gap_eV": 0.82, "gap_type": "indirect, but nearly direct", "valence_top_at": "near k = (0.47, −0.45, 0.42)", "conduction_bottom_at": "near k = (0.05, 0.4, 0.63)", "least_direct_gap_eV": 0.83, "least_direct_gap_at": "near k = (0.05, 0.4, 0.63)"}, "structure": {"cell": {"a": 5.796, "c": 13.63}, "sites": [["Ag", "3a", 0, 0, 0], ["Sr", "3a", 0, 0, 0.2524], ["Sr", "3a", 0, 0, 0.7505], ["Ru", "3a", 0, 0, 0.5062], ["O", "9b", 0.0428, 0.6025, 0.2634], ["O", "9b", 0.1087, 0.353, 0.1032]], "relaxed_in": "r²SCAN", "starting_structure": "a calculated one from the Alexandria database"}, "ground_state": {"method": "r²SCAN", "program": "dft", "energy_above_hull_meV_per_atom": 71, "band_gap_eV": 0.09, "magnetic_order": "ferrimagnetic"}, "notes_on_the_results": {"notes": ["At their nearest, the two edges' k-points lie 0.13 Å⁻¹ apart.", "Both edges belong to the majority spin.", "HSE06 can hold up moments and open a false gap in a compound of a 4d or 5d metal that is really a metal, as many ruthenates and molybdates are.", "The remaining notes are on the crystal's structure and ground state.", "The ground state leaves out spin–orbit coupling, which is strong on Ru, and can change or remove the moments, and with them the order and any gap."]}, "run_times": {"this_property": ["HSE06 single point with band energies, 4 runs (10 atoms, 4×4×4 k-mesh, spin-polarised): from 35 s (bands at 4 k-points) to 43 s (bands at 15 k-points) on 16 vCPUs (AMD EPYC), summing to 2.6 min.", "PBEsol+U single point, 6 runs (10 atoms, 3×3×3 k-mesh, spin-polarised): 6 to 13 s each on 4 vCPUs (AMD EPYC), summing to 57 s.", "PBEsol+U search for the lowest filling of the orbitals (10 atoms, 3×3×3 k-mesh, spin-polarised, light settings): 7 s on 4 vCPUs (AMD EPYC).", "Together these used 46 vCPU-minutes."]}}